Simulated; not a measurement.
{"series": "Guests making the same hops into vacancies of amorphous W₃₉Si₂₃N₃₈, in which only the guest changes", "guest": "Cu", "host": "amorphous W₃₉Si₂₃N₃₈", "what": "One Cu atom on a site of W, hopping into a vacancy of that site's element beside it. A real glass needn't diffuse by vacancies, which can close up, above all when it's warm.", "method": "Plane-wave PAW DFT in our DFT code, in neutral cells at the host's own lattice, with a Gaussian smearing of 0.1 eV and no vibrational terms. r²SCAN relaxed the atoms to about 0.025 eV/Å, and ran climbing-image elastic bands to 0.06, at the one k-point (¼, ¼, ¼) and without the program's default test that a top has only one unstable direction. Its energies are single points with a search for lower electronic states, on a shifted 2×2×2 mesh, with a smooth cutoff centred on 510 eV, and are extrapolated to no smearing. PBEsol and RPBE have the same structures, scaled to the host's volume in that functional, with no relaxation or search of their own, so a very low barrier can come out negative. They start from r²SCAN's state, or for a foreign guest from V to Ni afresh, with a moment on it.", "search": "The learned potential PET-MAD-S 1.6 tried 24 random vacancies, each with up to three of its nearest like atoms. 21 stayed open at both ends of a hop with a barrier, and each took its easiest such hop. r²SCAN ran 12 of them for the host's own atom, and these are among those that it confirmed. So they aren't a fair sample of all its sites, and probably favour that atom over a guest. A guest starts from that atom's band. The potential also relaxed three bowed paths for it, and r²SCAN ran the lowest that went another way, if that was about as low. Other neighbours' hops, and the vacancy's way back round the guest, weren't tried.", "definitions": "The substitution energy is that of exchanging a host atom for the guest, with both elements as reservoirs. It and the binding count from any lower state to which the host relaxed once its atom was put back (host_settled_by_eV). A vacancy's formation energy is against its own element too. The binding is positive where the guest makes the vacancy cheaper to form. The barrier is the path's top over its start. The activation over the host's own atom is the guest's barrier, less that atom's on the same hop and less the binding. An element's reference is its crystal, relaxed in each functional: face-centred cubic Cu; body-centred cubic W. A rate is (kT/h) exp(−barrier/kT), with that prefactor assumed, for a guest that is already at the start. It ignores the hop back, and so is no rate of diffusion. Neighbours lie within 0.45 Å of the sum of the two covalent radii. Charges and volumes are Bader's, and are null where the program warned of unstable basins at or beside the guest, and for Be, whose charges proved erratic. Moments are Hirshfeld's, and in a host that is otherwise no magnet a small one on the cell alone may be an artefact. atoms_near lists those within 3.6 Å of the guest, by their x, y and z from it in Å. band is at the one k-point, and gives each image's distance of the guest from its start in Å, and its energy in eV. Of the other bands, an unfinished one was usually stopped as too high, so its top is no saddle, and one to no well ends under 0.05 eV below its top. band's_warnings are the program's own codes. estimated_change_at_a_relaxed_volume_eV comes from the pressures and the bulk modulus, and isn't included in any value.", "lab_check": "This sort of host hasn't been checked. In metallic glasses, changes between guests in the main method's mean activation over the host's own atom missed those in measured activation energies of diffusion by 105% of their size.", "known_errors": "Sites differ, and one guest's barriers in one host scatter by a median 60% of their mean. A missed path leaves a barrier too high. Twice as many bowed paths from another seed moved 48 barriers by a mean of 0.000 eV (0.0% of their mean size). Going from the one k-point to the mesh moved 1309 barriers of voids and vacancies by a mean of 0.05 eV (5% of their mean size), and a 3×3×3 mesh then moved 16 voids' barriers by a mean of 0.02 eV (1% of their mean size). VASP's r²SCAN, on the same structures, differed from 23 barriers by a mean of 0.005 eV (0.5% of their mean size). The test of a top's order left 13 voids' barriers unchanged, 12 of them in metallic glasses. Three more, in trial cells of nitrides, gave no comparison, as the repeat found a lower start. No larger cell was tried.", "the_host": {"cells": "3 periodic cells with no surface, chosen from four or five for a low energy and no strong Bragg peak, though so small a cell can be partly ordered or demixed. Learned potentials quenched them from the melt (NEP89, under 1 GPa, at about 7 and 30 K/ps), with springs to keep hot anions from pairing. The learned PET-MAD-S 1.6 annealed each briefly and kept whichever of 330 or more local disturbances, swaps of unlike atoms among them, lowered it, and r²SCAN relaxed it to about zero stress. Such a glass can still settle further, and a deposited film can be more porous, less pure or crystalline.", "atoms_in_a_cell": {"N": 43, "Si": 26, "W": 43}, "in_r²SCAN_without_spin": {"density_g_cm3": 10.99, "one_cell's_rough_bulk_modulus_GPa": 190, "states_at_the_Fermi_level_per_eV_and_atom": 0.27, "mean_Bader_charges_e": {"N": -1.89, "Si": 1.61, "W": 0.91}}}, "over_the_hops": {"on_W_sites": {"substitution_energy_eV": {"count": 4, "mean": {"r²SCAN": 0.42, "PBEsol": 0.56, "RPBE": 0.38}, "r²SCAN's_range": [-0.39, 1.3], "r²SCAN's_standard_error": 0.46, "methods'_agreement_beyond_0.05_eV": {"on_each_member's_sign": {"agree": 4, "disagree": 0}, "on_each_pair's_order": {"agree": 5, "disagree": 0, "too_close_to_tell": 1}}}, "binding_to_the_vacancy_eV": {"count": 2, "mean": {"r²SCAN": 0.47, "PBEsol": 0.47, "RPBE": 0.51}, "r²SCAN's_range": [0.03, 0.92], "r²SCAN's_standard_error": 0.44, "methods'_agreement_beyond_0.05_eV": {"on_each_member's_sign": {"agree": 1, "disagree": 0, "too_close_to_tell": 1}, "on_each_pair's_order": {"agree": 1, "disagree": 0}}}, "barrier_eV": {"count": 4, "mean": {"r²SCAN": 0.91, "PBEsol": 0.91, "RPBE": 0.82}, "r²SCAN's_range": [0.3], "r²SCAN's_standard_error": 0.41, "methods'_agreement_beyond_0.05_eV": {"on_each_member's_sign": {"agree": 4, "disagree": 0}, "on_each_pair's_order": {"agree": 5, "disagree": 0, "too_close_to_tell": 1}}}, "activation_over_the_host's_own_atom_eV": {"count": 2, "mean": {"r²SCAN": -1.01, "PBEsol": -0.86, "RPBE": -0.91}, "r²SCAN's_range": [-1.41, -0.6], "r²SCAN's_standard_error": 0.4, "methods'_agreement_beyond_0.05_eV": {"on_each_member's_sign": {"agree": 2, "disagree": 0}, "on_each_pair's_order": {"agree": 1, "disagree": 0}}}}}, "hops": [{"hop": 1, "cell": 1, "between_sites_of": "W", "no_binding": "The guest's places with and without the vacancy are 1.6 Å apart, so the difference between two sites might count as binding.", "barrier_eV": {"r²SCAN": 0.3, "PBEsol": 0.31, "RPBE": 0.28}, "end_over_start_eV": {"r²SCAN": 0.03, "PBEsol": 0.06, "RPBE": 0.09}, "substitution_energy_eV": {"r²SCAN": -0.39, "PBEsol": -0.22, "RPBE": -0.38}, "barrier_of_the_host's_own_atom_eV": {"r²SCAN": 1.34, "PBEsol": 1.42, "RPBE": 1.16}, "vacancy's_formation_energy_with_no_guest_eV": {"PBEsol": 0.91, "RPBE": 0.62}, "log10_of_the_hop's_rate_per_s": {"100 °C": {"r²SCAN": 8.9, "PBEsol": 8.7, "RPBE": 9.1, "spread": 0.4}, "400 °C": {"r²SCAN": 10.9, "PBEsol": 10.8, "RPBE": 11.0, "spread": 0.2}}, "host_settled_by_eV": {"r²SCAN": 0.01}, "in_r²SCAN": {"with_no_vacancy": {"distance_from_the_site_Å": 1.0, "neighbours": {"N": {"count": 1, "shortest_Å": 1.95, "mean_Å": 1.95}, "Si": {"count": 2, "shortest_Å": 2.33, "mean_Å": 2.55}, "W": {"count": 6, "shortest_Å": 2.85, "mean_Å": 2.95}}, "charge_e": 0.28, "volume_Å³": 12.8, "moment_μB": 0.0}, "at_the_start": {"neighbours": {"N": {"count": 1, "shortest_Å": 1.95, "mean_Å": 1.95}, "Si": {"count": 2, "shortest_Å": 2.33, "mean_Å": 2.58}, "W": {"count": 6, "shortest_Å": 2.76, "mean_Å": 2.95}}, "charge_e": 0.22, "volume_Å³": 13.9, "moment_μB": 0.0, "atoms_near": "N -1.84 0.57 0.32; Si 2.28 0.45 -0.09; W 1.86 -1.28 1.58; W -2.38 -1.29 0.81; Si -0.59 0.62 -2.71; W 1.12 2.11 -1.67; W -1.86 2.18 -0.61; N 0.85 0.12 2.86; N 0.66 -2.80 -1.14; W -0.57 -1.43 2.69; W -0.17 -3.09 0.68; N -0.79 -1.06 -3.11; Si 0.14 3.40 0.16; N -2.96 -1.50 -1.27; W -2.61 1.19 2.13"}, "at_the_top": {"neighbours": {"N": {"count": 1, "shortest_Å": 1.96, "mean_Å": 1.96}, "Si": {"count": 2, "shortest_Å": 2.27, "mean_Å": 2.49}, "W": {"count": 7, "shortest_Å": 2.73, "mean_Å": 3.07}}, "charge_e": 0.25, "volume_Å³": 13.1, "moment_μB": 0.0}, "moving_most_across_the_top": "the guest", "at_the_end": {"neighbours": {"N": {"count": 2, "shortest_Å": 2.11, "mean_Å": 2.19}, "Si": {"count": 2, "shortest_Å": 2.35, "mean_Å": 2.39}, "W": {"count": 8, "shortest_Å": 2.78, "mean_Å": 2.96}}, "charge_e": 0.22, "volume_Å³": 11.6, "moment_μB": 0.0}, "jump_Å": 1.6, "neighbours_left_behind": 4, "other_atoms_that_moved_over_1_Å": [], "band": [[0.0, 0.0], [0.3, 0.06], [0.6, 0.2], [0.9, 0.29], [1.2, 0.22], [1.3, 0.16], [1.6, 0.04]], "moved_with_spin": false, "rise_in_the_cell's_pressure_from_start_to_top_GPa": 0.19, "estimated_change_at_a_relaxed_volume_eV": {"barrier": 0.0}}}, {"hop": 2, "cell": 1, "between_sites_of": "W", "doubts": ["Some of these results are doubtful; see the notes after them."], "barrier_eV": {"r²SCAN": 0.83, "PBEsol": 0.92, "RPBE": 0.74}, "end_over_start_eV": {"r²SCAN": 0.28, "PBEsol": 0.52, "RPBE": 0.21}, "substitution_energy_eV": {"r²SCAN": -0.36, "PBEsol": -0.14, "RPBE": -0.3}, "binding_to_the_vacancy_eV": {"r²SCAN": 0.03, "PBEsol": 0.1, "RPBE": 0.08}, "activation_over_the_host's_own_atom_eV": {"r²SCAN": -0.6, "PBEsol": -0.47, "RPBE": -0.55}, "barrier_of_the_host's_own_atom_eV": {"r²SCAN": 1.41, "PBEsol": 1.29, "RPBE": 1.21}, "log10_of_the_hop's_rate_per_s": {"100 °C": {"r²SCAN": 1.6, "PBEsol": 0.4, "RPBE": 2.9, "spread": 2.5}, "400 °C": {"r²SCAN": 6.9, "PBEsol": 6.2, "RPBE": 7.6, "spread": 1.4}}, "in_r²SCAN": {"with_no_vacancy": {"distance_from_the_site_Å": 0.6, "neighbours": {"N": {"count": 2, "shortest_Å": 1.97, "mean_Å": 1.99}, "Si": {"count": 1, "shortest_Å": 2.36, "mean_Å": 2.36}, "W": {"count": 3, "shortest_Å": 2.74, "mean_Å": 2.82}}, "charge_e": 0.39, "volume_Å³": 13.3, "moment_μB": 0.0, "cell's_moment_μB": 0.6}, "at_the_start": {"neighbours": {"N": {"count": 2, "shortest_Å": 1.87, "mean_Å": 1.93}, "Si": {"count": 2, "shortest_Å": 2.32, "mean_Å": 2.54}, "W": {"count": 2, "shortest_Å": 2.79, "mean_Å": 2.83}}, "charge_e": 0.46, "volume_Å³": 12.9, "moment_μB": 0.0}, "at_the_top": {"neighbours": {"N": {"count": 2, "shortest_Å": 1.91, "mean_Å": 2.18}, "Si": {"count": 3, "shortest_Å": 2.33, "mean_Å": 2.39}, "W": {"count": 3, "shortest_Å": 2.68, "mean_Å": 2.79}}, "charge_e": 0.15, "volume_Å³": 12.2, "moment_μB": 0.0}, "moving_most_across_the_top": "the guest", "at_the_end": {"neighbours": {"N": {"count": 1, "shortest_Å": 1.92, "mean_Å": 1.92}, "Si": {"count": 3, "shortest_Å": 2.31, "mean_Å": 2.32}, "W": {"count": 5, "shortest_Å": 2.84, "mean_Å": 2.98}}, "charge_e": 0.04, "volume_Å³": 13.2, "moment_μB": 0.0}, "jump_Å": 3.23, "neighbours_left_behind": 4, "other_atoms_that_moved_over_1_Å": ["Si 1.4"], "band": [[0.0, 0.0], [0.1, 0.08], [0.7, 0.5], [1.1, 0.62], [1.3, 0.57], [1.5, 0.64], [1.9, 0.76], [2.3, 0.9], [2.8, 0.82], [3.1, 0.58], [3.2, 0.38]], "moved_with_spin": false, "rise_in_the_cell's_pressure_from_start_to_top_GPa": 0.87, "estimated_change_at_a_relaxed_volume_eV": {"barrier": 0.05}}, "notes_on_the_results": {"doubts": ["At the start, a host atom lies over 1 Å from its place in the hop of the host's own atom.", "At the end, a host atom lies over 1 Å from its place in the hop of the host's own atom."]}}, {"hop": 3, "cell": 2, "between_sites_of": "W", "barrier_eV": {"r²SCAN": 0.44, "PBEsol": 0.35, "RPBE": 0.26}, "end_over_start_eV": {"r²SCAN": -0.16, "PBEsol": -0.28, "RPBE": -0.22}, "substitution_energy_eV": {"r²SCAN": 1.3, "PBEsol": 1.38, "RPBE": 1.15}, "binding_to_the_vacancy_eV": {"r²SCAN": 0.92, "PBEsol": 0.84, "RPBE": 0.93}, "activation_over_the_host's_own_atom_eV": {"r²SCAN": -1.41, "PBEsol": -1.25, "RPBE": -1.27}, "barrier_of_the_host's_own_atom_eV": {"r²SCAN": 0.93, "PBEsol": 0.76, "RPBE": 0.6}, "vacancy's_formation_energy_with_no_guest_eV": {"r²SCAN": 1.03, "PBEsol": 1.45, "RPBE": 1.05}, "log10_of_the_hop's_rate_per_s": {"100 °C": {"r²SCAN": 7.0, "PBEsol": 8.2, "RPBE": 9.3, "spread": 2.3}, "400 °C": {"r²SCAN": 9.9, "PBEsol": 10.5, "RPBE": 11.2, "spread": 1.3}}, "in_r²SCAN": {"with_no_vacancy": {"distance_from_the_site_Å": 0.7, "neighbours": {"Si": {"count": 3, "shortest_Å": 2.28, "mean_Å": 2.37}, "W": {"count": 7, "shortest_Å": 2.63, "mean_Å": 2.97}}, "charge_e": -0.1, "volume_Å³": 12.6, "moment_μB": 0.0}, "at_the_start": {"neighbours": {"Si": {"count": 3, "shortest_Å": 2.36, "mean_Å": 2.41}, "W": {"count": 6, "shortest_Å": 2.82, "mean_Å": 3.04}}, "charge_e": -0.05, "volume_Å³": 13.9, "moment_μB": 0.0}, "at_the_top": {"neighbours": {"Si": {"count": 1, "shortest_Å": 2.31, "mean_Å": 2.31}, "W": {"count": 4, "shortest_Å": 2.64, "mean_Å": 2.75}}, "charge_e": 0.02, "volume_Å³": 13.8, "moment_μB": 0.0}, "moving_most_across_the_top": "the guest", "at_the_end": {"neighbours": {"N": {"count": 1, "shortest_Å": 1.99, "mean_Å": 1.99}, "Si": {"count": 2, "shortest_Å": 2.43, "mean_Å": 2.46}, "W": {"count": 7, "shortest_Å": 2.67, "mean_Å": 2.94}}, "charge_e": 0.05, "volume_Å³": 13.2, "moment_μB": 0.0}, "jump_Å": 2.15, "neighbours_left_behind": 4, "other_atoms_that_moved_over_1_Å": [], "band": [[0.0, 0.0], [0.1, 0.14], [0.2, 0.07], [0.3, 0.03], [0.7, 0.22], [1.1, 0.38], [1.5, 0.19], [1.9, -0.12], [2.1, -0.22]], "moved_with_spin": false, "rise_in_the_cell's_pressure_from_start_to_top_GPa": 0.41, "estimated_change_at_a_relaxed_volume_eV": {"barrier": 0.0}}}, {"hop": 4, "cell": 3, "between_sites_of": "W", "no_binding": "Beside the vacancy the guest led to an arrangement that is lower for the host's own atom too, and that gain would count as binding.", "doubts": ["Some of these results are doubtful; see the notes after them."], "barrier_eV": {"PBEsol": 2.05, "RPBE": 2.01}, "end_over_start_eV": {"r²SCAN": 1.41, "PBEsol": 1.54, "RPBE": 1.54}, "substitution_energy_eV": {"r²SCAN": 1.12, "PBEsol": 1.24, "RPBE": 1.03}, "barrier_of_the_host's_own_atom_eV": {"r²SCAN": 2.19, "PBEsol": 2.25, "RPBE": 2.16}, "log10_of_the_hop's_rate_per_s": {"100 °C": {"r²SCAN": -15.2, "PBEsol": -14.9, "RPBE": -14.2, "spread": 1.0}, "400 °C": {"r²SCAN": -2.4, "PBEsol": -2.2, "RPBE": -1.9, "spread": 0.5}}, "in_r²SCAN": {"with_no_vacancy": {"distance_from_the_site_Å": 0.3, "neighbours": {"N": {"count": 1, "shortest_Å": 1.99, "mean_Å": 1.99}, "Si": {"count": 2, "shortest_Å": 2.34, "mean_Å": 2.52}, "W": {"count": 6, "shortest_Å": 2.66, "mean_Å": 2.82}}, "charge_e": 0.03, "volume_Å³": 11.9, "moment_μB": 0.0}, "at_the_start": {"neighbours": {"N": {"count": 1, "shortest_Å": 2.0, "mean_Å": 2.0}, "Si": {"count": 2, "shortest_Å": 2.37, "mean_Å": 2.42}, "W": {"count": 6, "shortest_Å": 2.66, "mean_Å": 2.89}}, "charge_e": -0.03, "volume_Å³": 13.0, "moment_μB": 0.0, "atoms_near": "N -0.67 -0.18 1.87; Si 1.61 0.72 -1.59; Si 0.90 -2.29 -0.11; W -0.98 1.45 -2.00; W 2.65 0.27 0.70; W 0.77 0.74 2.64; W -2.52 -0.55 -1.58; W 0.34 -1.62 -2.54; W -0.97 2.80 0.68; Si -2.30 -0.70 1.89; N -3.12 -0.20 0.44; N 2.24 -1.96 1.07; Si 1.52 2.80 0.10; N -0.59 -3.18 0.04"}, "at_the_top": {"neighbours": {"N": {"count": 2, "shortest_Å": 1.87, "mean_Å": 1.99}, "Si": {"count": 2, "shortest_Å": 2.24, "mean_Å": 2.48}, "W": {"count": 3, "shortest_Å": 2.54, "mean_Å": 2.85}}, "charge_e": 0.39, "volume_Å³": 12.7, "moment_μB": 0.0, "atoms_near": "N -1.20 1.06 0.97; N 1.85 -1.01 -0.03; Si 0.67 -1.53 -1.49; W 0.38 1.87 1.68; N -0.95 -2.09 -1.13; W 2.26 1.27 -0.41; Si 0.67 1.15 -2.38; Si -2.76 0.37 0.84; N -2.91 -1.32 0.77; W 2.88 -0.23 1.75; N -0.57 -1.04 3.25; N 0.53 -3.19 1.58"}, "moving_most_across_the_top": "the guest", "at_the_end": {"neighbours": {"N": {"count": 4, "shortest_Å": 2.07, "mean_Å": 2.16}, "Si": {"count": 2, "shortest_Å": 2.66, "mean_Å": 2.69}, "W": {"count": 4, "shortest_Å": 2.68, "mean_Å": 2.78}}, "charge_e": 0.57, "volume_Å³": 10.8, "moment_μB": 0.0}, "jump_Å": 3.1, "neighbours_left_behind": 6, "other_atoms_that_moved_over_1_Å": [], "band": [[0.0, 0.0], [0.3, 0.84], [0.1, 0.41], [0.3, 0.85], [0.1, 0.09], [0.1, 0.08], [0.6, 1.02], [1.5, 2.1], [2.1, 1.81], [2.8, 1.5], [3.1, 1.38]], "moved_with_spin": false, "rise_in_the_cell's_pressure_from_start_to_top_GPa": 0.63, "estimated_change_at_a_relaxed_volume_eV": {"barrier": 0.02}}, "notes_on_the_results": {"doubts": ["At the start, a host atom lies over 1 Å from its place in the hop of the host's own atom.", "At the end, a host atom lies over 1 Å from its place in the hop of the host's own atom."]}}], "run_times": ["r²SCAN relaxations and elastic bands in our DFT code, for a hop into a vacancy, 8 runs (111 atoms): 28 to 59 s each on one H200.", "searches for lower electronic states, and single points in r²SCAN, PBEsol and RPBE, in our DFT code, 15 runs (111 to 112 atoms): 27 to 99 s each on one H200.", "a search for paths on the learned potential PET-MAD-S 1.6, 4 runs (111 atoms): 469 to 659 s each on 4 vCPUs (AMD EPYC).", "r²SCAN relaxations in our DFT code, of a guest on the host's site, 4 runs (112 atoms): 91 to 130 s each on 8 vCPUs (AMD EPYC).", "r²SCAN relaxation of an element's crystal in our DFT code, 2 runs (1 atoms): 9 s each on 8 vCPUs (AMD EPYC).", "PBEsol relaxation of an element's crystal in our DFT code, 2 runs (1 atoms): 7 s each on 8 vCPUs (AMD EPYC).", "RPBE relaxation of an element's crystal in our DFT code, 2 runs (1 atoms): 8 s each on 8 vCPUs (AMD EPYC).", "searches for lower electronic states, and single points in r²SCAN, PBEsol and RPBE, in our DFT code (112 atoms): 30 s on one H100."]}